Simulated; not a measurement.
{"formula": "C8H32N4O16P4", "space_group": "P-1", "property": "refractive index and optical absorption", "method": {"name": "r²SCAN+rVV10 by independent particles, moved to HSE06's gap, without excitons, local fields, phonons or spin–orbit coupling", "program": "dft", "known_error": "In our tests on three crystals of molecules or rare-gas atoms the refractive index was 6 to 9% too high, partly because their relaxed cells are denser than the measured ones."}, "notes": ["The onsets rest on HSE06's gap, which is too narrow in such crystals, and leave out excitons, which lower a real edge and so take back much of that error, or reverse it. In our two tests, that gap lay 0.3 and 0.4 eV above the measured edge of absorption.", "The remaining notes are on the crystal's structure and ground state.", "In a crystal of molecules, the gap in r²SCAN+rVV10 was typically 35 to 45% narrower than by G₀W₀ in our tests."], "caution": "The crystal's structure or ground state is in some doubt; see the notes after the results.", "values": {"refractive_index_at_long_wavelengths": 1.54, "electronic_permittivity": 2.38, "refractive_index_at_589_nm": 1.55, "refractive_index_at_589_nm_by_polarisation": {"at 29° from c": 1.54, "at 15° from b": 1.55, "at 40° from a": 1.56}, "birefringence_at_long_wavelengths": 0.013, "birefringence_at_589_nm": 0.013, "abbe_number": 83, "onset_of_direct_absorption_at_1_per_μm_eV": 7.92, "onset_above_band_gap_eV": 0.45, "onset_of_direct_absorption_at_10_per_μm_eV": 8.81, "direct_absorption_at_589_nm_per_μm": 0, "efficiency_of_an_ideal_solar_cell_0.5_μm_thick_by_direct_absorption_percent": 0.0}, "structure": {"cell": {"a": 7.387, "b": 7.836, "c": 10.155, "alpha": 81.69, "beta": 86.05, "gamma": 68.57}, "sites": [["C", "2i", 0.0432, 0.4285, 0.1381], ["C", "2i", 0.1428, 0.8149, 0.5119], ["C", "2i", 0.1688, 0.5166, 0.0518], ["C", "2i", 0.1964, 0.981, 0.5219], ["H", "2i", -0.0107, 0.0856, 0.6706], ["H", "2i", -0.1062, 0.2439, 0.3905], ["H", "2i", 0.0559, 0.2396, 0.0083], ["H", "2i", 0.0719, 0.469, 0.8114], ["H", "2i", 0.1325, 0.3201, 0.211], ["H", "2i", 0.2639, 0.7097, 0.469], ["H", "2i", 0.137, 0.7173, 0.8871], ["H", "2i", 0.0776, 0.2412, 0.5781], ["H", "2i", 0.2292, 0.586, 0.1122], ["H", "2i", 0.3176, 0.9424, 0.5887], ["H", "2i", 0.2874, 0.4142, 1.0036], ["H", "2i", 0.235, 1.0386, 0.4245], ["H", "2i", 0.2742, 0.3872, 0.485], ["H", "2i", 0.3147, 0.3273, 0.6354], ["H", "2i", 0.424, 0.5345, 0.3147], ["H", "2i", 0.4962, 0.3327, 0.2857], ["P", "2i", 0.358, 0.8968, 0.1785], ["P", "2i", 0.3457, 0.9373, 0.8854], ["O", "2i", 0.1453, 0.9866, 0.2005], ["O", "2i", 0.2055, 0.1284, 0.8889], ["O", "2i", 0.2088, 0.373, 0.5713], ["O", "2i", 0.3052, 0.8052, 0.8102], ["O", "2i", 0.3958, 0.4204, 0.3355], ["O", "2i", 0.4033, 0.8299, 0.0332], ["O", "2i", 0.4727, 0.7357, 0.2733], ["O", "2i", 0.4452, 0.0596, 0.1701], ["N", "2i", 0.05, 0.656, 0.9457], ["N", "2i", 0.0293, 0.1302, 0.5748]], "relaxed_in": "r²SCAN+rVV10", "starting_structure": "a measured one from the Crystallography Open Database"}, "ground_state": {"method": "r²SCAN+rVV10", "program": "dft", "energy_above_hull_meV_per_atom": 93, "magnetic_order": "none"}, "notes_on_the_results": {"notes": ["Every transition is moved up by 1.28 eV, which makes the least direct gap 7.51 eV, as in HSE06. The band gap in HSE06 is 7.47 eV, and without phonons nothing is absorbed between the two.", "The transition across r²SCAN+rVV10's least direct gap, at Γ, is forbidden or nearly so: its Kane energy 2|p|²/m is under 0.01 eV. The first transition at that point whose mean Kane energy is 1 eV or more lies 1.01 eV higher.", "Direct absorption that is under 1 per μm, but can still matter in a thick piece, begins at the least direct gap of 7.51 eV.", "Some polarisation reaches 1 per μm at 7.84 eV, and at 8.05 eV all of them do, a spread of 0.22 eV. The first polarisation lies at 46° from a and the last at 29° from a, 74° apart.", "The remaining notes are on the crystal's structure and ground state.", "The crystal's relaxation moved far from the starting structure.", "Its volume ends 7% smaller than in the measured structure from which it began. The calculation leaves out thermal and zero-point expansion."]}, "run_times": {"this_property": ["HSE06 single point with band energies (64 atoms, 12 k-points, bands at 6 k-points): 31 s on 16 vCPUs (AMD EPYC).", "r²SCAN+rVV10 single point with independent-particle optics (64 atoms, 40 k-points, 249 bands, k·p interpolation between the k-points): 57 s on 16 vCPUs (AMD EPYC).", "r²SCAN+rVV10 single point with independent-particle optics (64 atoms, 40 k-points, 1 k-point for the optics, 105 empty bands): 36 s on 16 vCPUs (AMD EPYC).", "Together these used 33 vCPU-minutes."]}}